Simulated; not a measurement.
{"step": "MoO2I2* + Zn* → MoO2I* + ZnI*", "face": "Mo(110)", "about": "Part of a network of reactions for the thermal atomic layer deposition of Mo on itself. The slab was cut from the crystal at rev-vdW-DF2's lattice (a = 3.149 Å), and is 6.7 Å thick, with its lowest 50% of atoms held. In rev-vdW-DF2's tests of this slab with Cl, CO and an adatom, a finer k-mesh than the energies' moved an energy of adsorption by up to 0.03 eV (1.5%), a wider cell (where the site was the same) by 0.02 eV (0.8%), and more held layers by 0.02 eV (0.9%), where the percentages are of those energies' mean size. ", "method": "Plane-wave PAW DFT in our DFT code. rev-vdW-DF2 made the structures and vibrations, from starts that learned potentials proposed, and r²SCAN+rVV10, optB88-vdW and RPBE are single points on those structures. optB88-vdW is close kin to rev-vdW-DF2, so their agreement shows little, and RPBE has no dispersion, so it binds large fragments too weakly. A star marks what is adsorbed. Each fragment is alone in its cell on a clean face, where a film that grows is crowded and rough. Energies are electronic, with no zero-point energy unless they say so. The slab is Mo64, with its lowest 32 atoms held, in a cell of 1.12 nm² by 25 Å, with a dipole correction. Its k-mesh is 2×2 shifted for structures and 3×3 for energies, which are extrapolated from a Gaussian smearing of 0.2 eV. Each energy had a search for lower electronic states. rev-vdW-DF2's also tested for a magnet, and the other methods have spin only where it found one. Wavenumbers are with the slab held still, so by the reduced mass the stretch of a bond to one of its atoms is too low, by up to about half where that atom is much the lighter. Reactants and products are each at their lowest found, and apart, from runs that aren't among those timed here. For a metal complex that any cycle doses, a whole silane, H2, O2, O3 and N2O, that is only among the forms in which it lands from the gas. Atoms count as bonded within 1.22 times the sum of their covalent radii plus 0.1 Å, and hollows of different stacking aren't told apart.", "search": "The learned potential PET-MAD began 36 scans and 80 guesses with the bonds half made, and refined the lowest. DFT tried 1 of the lowest paths, and a lower one may exist. Moves between sites and conformers are taken to be faster than the step. One calculator jumped between all these structures, which is the likely cause of any warning on its trajectory's energy.", "known_errors": ["Against 15 barriers of small molecules on Ru, Rh, Ir and NiAl, derived from measurements (three are those of functionals that match molecular beams, one of them RPBE), the mean absolute error was 0.41 eV (46% of the mean size) in rev-vdW-DF2, 0.50 (55%) in r²SCAN+rVV10, 0.35 (39%) in optB88-vdW and 0.16 (18%) in RPBE. On average rev-vdW-DF2 put the 7 from the gas 0.56 eV (77%) too low, the 5 splittings on the surface 0.29 eV (31%) too low and the 3 recombinations 0.28 eV (22%) too high. In rev-vdW-DF2, 29 differences between them of over 0.2 eV (0.87 on average) were 58% off, and 86% had the right sign. So rev-vdW-DF2 missed our pass mark (0.2 eV and 25%, with differences under 50% off and 85% right in sign). RPBE met it. Trends between faces are barely tested. No measured case had a halogen, a precursor or a large ligand, or was on Mo or a silicide.", "In all 26 whole reactions that were checked against tabulated enthalpies (of metal halides, carbonyls and RuO₄), all four methods put the way from the gaseous precursor to the film too far uphill, by a mean 1.6 to 1.9 eV a molecule (47% to 57% of the mean size). Their spread doesn't show this error, and how it's shared among the steps is unknown.", "A random 162 steps were searched again on PET-MAD alone, about three times as hard and from another seed. In rev-vdW-DF2 its top was over 0.1 eV lower (about 14% of a typical barrier) in 24, and that much higher in 11. Only 10 of the lower ones were converged saddles that lead to the products, and those were at most 0.5 eV lower.", "As a test of the program alone, VASP made r²SCAN+rVV10 single points on the same structures for 1099 steps of smaller fragments without spin. Its barriers differed from our DFT code's by a mean 0.004 eV (0.6% of their mean size), and by at most 0.03."], "outcome": "The top is a saddle that was converged on DFT's forces, with a negative curvature along its mode. DFT relaxations from its two sides gave the structures before and after it. Those could stop at 0.05 eV/Å, so either may be a shelf and no true minimum.", "top_above_the_reactants_eV": {"rev-vdW-DF2": 1.14, "r²SCAN+rVV10": 1.1, "optB88-vdW": 1.03, "RPBE": 0.78, "range": "0.36 eV, 36% of their mean size (0.11 eV without RPBE)"}, "reaction_energy_eV": {"rev-vdW-DF2": -0.1, "r²SCAN+rVV10": -0.02, "optB88-vdW": -0.12, "RPBE": -0.11, "range": "0.10 eV, of values near zero (0.10 eV without RPBE)", "signs": "too near zero to tell"}, "rates": {"about": "By transition-state theory, at kT/h over the highest in free energy of the top and the two sides, with no tunnelling, diffusion or count of equivalent paths. Where two fragments meet, a constant is per site, and is to be multiplied by both coverages. The adsorbate's atoms vibrate harmonically on a rigid slab, with imaginary modes and those under 50 cm⁻¹ raised to that, which understates the entropy of what is loosely bound.", "°C": [200, 300, 400], "forward": {"rev-vdW-DF2_zero_point_change_to_the_top_eV": -0.02, "rev-vdW-DF2_prefactor_over_the_top_at_300_°C_per_s": "5.9e+12", "log10_rate_constant_per_s": {"rev-vdW-DF2": [0.8, 2.9, 4.4], "r²SCAN+rVV10": [1.3, 3.3, 4.7], "optB88-vdW": [2.0, 3.9, 5.2], "RPBE": [4.7, 6.1, 7.1], "range": [3.9, 3.2, 2.7], "range_without_RPBE": [1.2, 1.0, 0.8]}}, "backward": {"rev-vdW-DF2_zero_point_change_to_the_top_eV": -0.01, "rev-vdW-DF2_prefactor_over_the_top_at_300_°C_per_s": "2.9e+12", "log10_rate_constant_per_s": {"rev-vdW-DF2": [-0.7, 1.6, 3.3], "r²SCAN+rVV10": [0.7, 2.8, 4.2], "optB88-vdW": [0.2, 2.4, 3.9], "RPBE": [3.1, 4.7, 5.9], "range": [3.8, 3.1, 2.6], "range_without_RPBE": [1.4, 1.2, 0.9]}}}, "in_rev-vdW-DF2": {"apart": {"MoO2I2*": "Mo to 4 Mo; I to 4 Mo (×2); O to 3 Mo (×2)", "Zn*": "Zn to 4 Mo", "MoO2I*": "Mo to 4 Mo; I to 3 Mo; O to 3 Mo (×2)", "ZnI*": "Zn to 3 Mo; I to 3 Mo"}, "along_the_path": {"before": {"eV_against_the_top_on_the_structures_mesh": -0.7, "parting_Mo1–I3_Å": 2.84, "forming_I3–Zn6_Å": 3.31, "bonded": "Mo to 4 Mo; I to 4 Mo; I to 2 Mo; O to 3 Mo (×2); Zn to 4 Mo"}, "top": {"eV_against_the_top_on_the_structures_mesh": 0.0, "parting_Mo1–I3_Å": 4.58, "forming_I3–Zn6_Å": 2.5, "bonded": "Mo to 4 Mo; I to 3 Mo; O to 3 Mo (×2); Zn to 3 Mo"}, "after": {"eV_against_the_top_on_the_structures_mesh": -0.01, "parting_Mo1–I3_Å": 5.19, "forming_I3–Zn6_Å": 2.48, "bonded": "Mo to 4 Mo; I to 3 Mo; O to 3 Mo (×2); Zn to 3 Mo"}}, "at_the_top": {"bonds_to_the_slab_Å": {"Mo1–Mo(s)": [2.45, 2.47, 2.7, 3.05], "I2–Mo(s)": [2.88, 2.89, 3.08], "O4–Mo(s)": [2.11, 2.11, 2.26], "O5–Mo(s)": [2.11, 2.13, 2.15], "Zn6–Mo(s)": [2.7, 2.77, 2.78]}, "own_bonds_Å": {"Mo1–I2": 2.91, "Mo1–O4": 2.18, "Mo1–O5": 2.27, "I3–Zn6": 2.5}, "bader_charge_e": -2.25, "bader_charges_e": {"Mo1": 0.64, "I2": -0.38, "I3": -0.43, "O4": -1.12, "O5": -1.1, "Zn6": 0.15}, "work_function_eV": {"clean": 4.84, "with_it": 4.96}, "d_band_centre_of_the_bonded_atoms_when_clean_eV": -0.21, "largest_move_of_a_slab_atom_Å": 0.24, "wavenumbers_cm-1": "11i 19 43 46 61 71 100 108 128 147 204 240 242 285 330 356 438 449", "structure_Å": "Mo1 0.00 0.00 1.84; I2 -1.04 2.65 2.44; I3 -3.80 -0.08 4.41; O4 0.50 -2.09 1.43; O5 2.22 0.23 1.43; Zn6 -4.88 -0.48 2.19; Mo(s) 1.03 1.20 -0.02; Mo(s) 2.09 -1.49 0.19; Mo(s) -1.68 1.14 0.06; Mo(s) -0.85 -1.38 -0.02; Mo(s) 0.17 3.72 0.04; Mo(s) -2.63 3.80 0.06; Mo(s) 0.24 -3.91 0.12; Mo(s) 3.74 1.08 0.16; Mo(s) -6.17 -1.47 0.03; Mo(s) -4.47 1.17 -0.01; Mo(s) -3.46 -1.44 0.02"}}, "doubts": ["Some of these results are doubtful; see the notes after them."], "notes_on_the_results": {"doubts": ["MoO2I* is 0.47 eV higher in rev-vdW-DF2 in the lowest pose found with no bond past the usual limit.", "ZnI* is 0.94 eV higher in rev-vdW-DF2 in the lowest pose found with no bond past the usual limit."]}, "run_times": ["a search for a fragment's poses with the learned potential PET-MAD (69 atoms): 658 s on 16 vCPUs (AMD EPYC).", "a search for a step's saddles with the learned potential PET-MAD (70 atoms): 1,467 s on 16 vCPUs (Intel Xeon).", "rev-vdW-DF2 search for a saddle and its ends in our DFT code, with the learned potential PET-MAD choosing the steps (70 atoms): 1,118 s on 16 vCPUs (AMD EPYC).", "rev-vdW-DF2 relaxation of a slab in our DFT code (64 atoms): 29 s on 16 vCPUs (AMD EPYC).", "rev-vdW-DF2 single point on a slab in our DFT code, with a search for lower electronic states, 3 runs (64 to 70 atoms): 20 to 351 s each on 16 vCPUs (AMD EPYC).", "r²SCAN+rVV10 single point on a slab in our DFT code, with a search for lower electronic states, 2 runs (64 to 70 atoms): 166 to 336 s each on 16 vCPUs (AMD EPYC, Intel Xeon).", "optB88-vdW single point on a slab in our DFT code, with a search for lower electronic states, 2 runs (64 to 70 atoms): 41 to 83 s each on 16 vCPUs (AMD EPYC, Intel Xeon).", "RPBE single point on a slab in our DFT code, with a search for lower electronic states, 2 runs (64 to 70 atoms): 38 to 45 s each on 16 vCPUs (AMD EPYC).", "rev-vdW-DF2 force constants of an adsorbate by finite differences in our DFT code (70 atoms): 1,529 s on 16 vCPUs (Intel Xeon)."]}